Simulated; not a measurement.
{"property": "capture of carriers at a defect's level", "host": "zinc-blende AlAs", "formula": "AlAs", "space_group": "F-43m", "defect": "Al on a site of As", "symbol": "Al_As", "level": "(0/-1)", "series": ["Capture at the levels of Al_As in zinc-blende AlAs", "Capture at the (0/-1) level of Al_As in zinc-blende AlAs, alone and with a neighbouring defect", "Capture at the (0/-1) level of defects on a site of As in zinc-blende AlAs", "Capture at the (0/-1) level of Al on an anion's site, in several hosts"], "method": "Every value is calculated by DFT, and not measured, in our plane-wave PAW DFT code. Each is under its method's name: the screened hybrid HSE06; DD-r²SCAN, which is r²SCAN with a share of 1/ε∞ = 0.121 of unscreened exact exchange; the middle-range hybrid HISS; or plain r²SCAN, whose gap is too narrow. The cell has 216 sites, on r²SCAN's lattice, with a shifted 2×2×2 k-mesh and smooth cutoffs centred on 300 eV (HSE06 and HISS) and 360 eV (DD-r²SCAN and r²SCAN). The defect's runs and the band edges take large frozen cores for As. Each charge's start came from a search of many sites, shapes and spins in r²SCAN and HSE06. HSE06 relaxed those starts. To find two states that a downhill path joins, one charge's structure is then given the other charge and relaxed. Each method relaxed both states at those spins, and followed each along the line through the minima, with closed shells kept unpolarised. Lower electronic states were searched for at both minima's structures, and not at the other points. The points take a looser SCF tolerance than the default, which moved a test's energy by under 0.2 meV. Where the carrier leaves its orbital on the defect, the difference of the two curves is extended as a straight line. Levels have Kumagai and Oba's correction (Phys. Rev. B 89, 195205), and count from that method's own band edges. The ions beyond the cell are added, as a second vibration that a point charge displaces, to the relaxation energies, Huang–Rhys factors, light, barriers and cross-sections. Cross-sections follow Alkauskas, Yan and Van de Walle (Phys. Rev. B 90, 075202), on each method's anharmonic curves. All take HSE06's electron–phonon coupling with the bands within 26 meV of the edge, uncorrected for the cell's charge, and a point charge's Sommerfeld factor at HSE06's harmonic mean mass. That analysis is by our own code. There is no spin–orbit coupling, dispersion term, vibrational entropy or narrowing of the gap by vibrations.", "lab_check": {"result": "This kind missed most of the marks that were set before it was compared with measurements. Only its levels passed. The figures are HSE06's, mostly for Si, Ge and GaN, and no gate oxide or silicon nitride was checked.", "levels": "Passed in HSE06 and DD-r²SCAN, and missed in the other two. 55 of 57 were found, and missed by 0.13 eV on average (10% of the gap), and by up to 0.67. DD-r²SCAN's missed by 0.13, HISS's by 0.18 and r²SCAN's by 0.28. Differences within a host missed by 0.14 eV, which is 90% of their mean size, though those over 0.2 eV had the right sign in 93% of pairs. The only three in oxides (Ga₂O₃ and ZnO) were all about 0.4 eV too shallow (34 to 71% of their depth). HSE06's gaps of GaN and AlN are 8% too narrow, and the other hybrids' 5 to 16% too wide. Oxides' gaps may be further off.", "relaxation_energies": "Missed. 20 were too large by 0.17 eV on average (53% of the measured mean), as an offset and not a factor, and the other hybrids' were larger still. In GaN about 0.07 eV of that comes from how the measured ones are defined. Changes within a host were good to 28%, and those over 0.1 eV had the right sign in 96% of pairs. Ten phonon energies were 37% too low, largely as they leave out the ions beyond the cell.", "light": "Missed. All 16 energies were too low, by 0.45 eV on average (17%; DD-r²SCAN's missed by 12% and HISS's by 11%) and by up to 1.3 in ZnO, though changes over 0.2 eV within a host all had the right sign. Ten widths in GaN were within 11% on average, but their order was unreliable.", "cross_sections": "Missed badly. 30 of 44 got a value. The 16 that release under three times their relaxation energy were off by a median factor of 10, and by up to 10⁵. The other 14 were off by a median factor of about 6,000, and by up to 10¹⁰ or more, nearly all too low, as were all 7 at attractive centres.", "barriers": "Missed. The cross-sections' own had a value for only 11, which missed by 0.02 eV on average, or as much as their size. Of the 16 classical barriers on the curves, 8 were under 0.1 eV, and the rest were 0.12 to 2.3 eV. So a high barrier or a small cross-section here doesn't show that the real capture is slow."}, "known_error": "A random sample, of 69 levels of 25 defects, was repeated in HSE06 in a cell about twice as large, at one k-point. In gaps over 2 eV the levels moved by 0.3% of the gap on average, the relaxation energies by 1.5% of their mean and the barriers by 5% of theirs. In narrower gaps those were 1.3%, 7% and 27%, the last mostly in a few cases. Cross-sections typically moved under twofold, but at worst by over 10⁵ (in Ge). By the later, fuller set of those repeats, about one in nine distances between the minima, and one in seven Huang–Rhys factors, moved by 10% or more. Searching 26 crossings in all coordinates changed their barriers by about 20% of their mean, and lowered 5 by over 0.1 eV. In a small cell, VASP's HSE06 repeated 172 sums of the two relaxation energies to 0.3% of their mean in the wider gaps, and to 0.5% in the narrower. In one more it ended in another electronic state, and was 55% higher. A barrier that rests on an extended curve is rough. Searching 47 defects again, with three times the random moves, found a state that was over 0.1 eV lower at 5 of their 154 stable charges (3%), all in oxides.", "definitions": "Q is the mass-weighted distance along the straight line from the higher charge's minimum (x = 0) to the lower's (x = 1). A charge's relaxation energy is its energy at the other's structure above its own minimum. Its phonon energy is from the cell's curvature along Q about that minimum, and its Huang–Rhys factor counts the phonons in its relaxation. A barrier on the curves is the least classical energy at which the two states meet, with the carrier at its band's edge. Tunnelling or a crossing off the line can make a real activation energy far lower, and a repulsive centre's field adds to it. Marcus's is (released − λ)²/4λ, for the mean relaxation energy λ, where the two are within twofold. A capture is inverted if it releases more than the final charge's relaxation energy. Light's energies are vertical ones, between the level and that band's edge. They're given where they lie in the gap and both charges keep the carrier on the defect, and don't show that it glows. A width is at half height, for a Gaussian. It takes one vibration along the line for all those in the cell, and so is narrower than they would give wherever soft and stiff ones both take part. A cross-section is for direct capture by many phonons alone, into one final structure, and is the coefficient over √(3kT/m), with the density-of-states mass. It leaves out capture through excited or hydrogen-like states, other vibrations, Auger capture and light, so a real one can be far larger. The carrier is taken to be in its band, though many oxides trap holes by themselves. A host's atom between the sites, with an empty site beside it, has sometimes just swung aside by about 1 Å, with its bonds whole. A small v is a vacancy.", "band_gap_eV": {"HSE06": 2.08, "DD-r²SCAN": 2.35, "HISS": 2.38, "r²SCAN": 1.81}, "level_above_valence_band_eV": {"HSE06": 1.15, "DD-r²SCAN": 1.28, "HISS": 1.37, "r²SCAN": 0.97}, "distance_between_the_minima_u½Å": {"HSE06": 2.85, "DD-r²SCAN": 2.72, "HISS": 2.04, "r²SCAN": 2.49}, "longest_move_of_an_atom_Å": {"HSE06": 0.2, "DD-r²SCAN": 0.2, "HISS": 0.14, "r²SCAN": 0.14}, "part_of_each_relaxation_energy_from_ions_beyond_the_cell_eV": 0.03, "states": [{"charge": 0, "net_spin_μB": 2, "structure_in_HSE06": "One Al lies on a 4-fold site of As, with 4 Al at 2.51 to 2.66 Å.", "relaxation_energy_eV": {"HSE06": 0.31, "DD-r²SCAN": 0.31, "HISS": 0.31, "r²SCAN": 0.26}, "phonon_energy_meV": {"HSE06": 17, "DD-r²SCAN": 18, "HISS": 23, "r²SCAN": 18}, "Huang_Rhys_factor": {"HSE06": 17.0, "DD-r²SCAN": 16.0, "HISS": 13.0, "r²SCAN": 13.0}}, {"charge": -1, "net_spin_μB": 1, "structure_in_HSE06": "One Al lies on a 4-fold site of As, with 4 Al at 2.46 to 2.55 Å.", "relaxation_energy_eV": {"HSE06": 0.29, "DD-r²SCAN": 0.3, "HISS": 0.33, "r²SCAN": 0.25}, "phonon_energy_meV": {"HSE06": 17, "DD-r²SCAN": 18, "HISS": 26, "r²SCAN": 17}, "Huang_Rhys_factor": {"HSE06": 16.0, "DD-r²SCAN": 16.0, "HISS": 12.0, "r²SCAN": 13.0}}], "electron_capture": {"reaction": "Al_As(0) + e⁻ → Al_As(-1)", "centre": "neutral", "energy_released_eV": {"HSE06": 0.93, "DD-r²SCAN": 1.07, "HISS": 1.0, "r²SCAN": 0.84}, "barrier_rests_on_an_extended_curve_in": "HSE06, DD-r²SCAN, HISS and r²SCAN", "Marcus's_barrier_eV": {"HSE06": 0.34, "DD-r²SCAN": 0.48, "HISS": 0.36, "r²SCAN": 0.34}, "emitted_light_eV": {"HSE06": 0.64, "DD-r²SCAN": 0.77, "HISS": 0.67, "r²SCAN": 0.59}, "its_width_at_0_K_eV": {"HSE06": 0.17, "DD-r²SCAN": 0.18, "HISS": 0.2, "r²SCAN": 0.17}, "absorbed_light_that_frees_the_carrier_eV": {"HSE06": 1.24, "DD-r²SCAN": 1.38, "HISS": 1.31, "r²SCAN": 1.1}, "doubts_on_the_cross_section": "In HSE06 the capture releases over three times its relaxation energy, where one vibration gives far too little, and other routes usually take over.", "direct_multiphonon_cross_section_at_300_K_cm²": {"HSE06": 1e-20, "DD-r²SCAN": 2.2e-22, "HISS": 1.5e-20, "r²SCAN": 1.8e-20}, "its_range_among_the_hybrids_in_decades": 1.8, "in_HSE06": {"coupling_eV_per_u½Å": 0.0058, "coupling_taken_at": "Al_As(0)", "Sommerfeld_factor_at_300_K": 1.0, "coefficient_at_300_K_cm³_per_s": 2e-13, "cross_section_cm²": {"150 K": 7.6e-23, "450 K": 1.8e-19}, "its_activation_energy_near_300_K_eV": 0.19}}, "hole_capture": {"reaction": "Al_As(-1) + h⁺ → Al_As(0)", "centre": "attractive", "energy_released_eV": {"HSE06": 1.15, "DD-r²SCAN": 1.28, "HISS": 1.37, "r²SCAN": 0.97}, "barrier_rests_on_an_extended_curve_in": "HSE06, DD-r²SCAN, HISS and r²SCAN", "Marcus's_barrier_eV": {"HSE06": 0.61, "DD-r²SCAN": 0.78, "HISS": 0.87, "r²SCAN": 0.5}, "emitted_light_eV": {"HSE06": 0.84, "DD-r²SCAN": 0.97, "HISS": 1.06, "r²SCAN": 0.71}, "its_width_at_0_K_eV": {"HSE06": 0.18, "DD-r²SCAN": 0.19, "HISS": 0.21, "r²SCAN": 0.17}, "absorbed_light_that_frees_the_carrier_eV": {"HSE06": 1.44, "DD-r²SCAN": 1.58, "HISS": 1.7, "r²SCAN": 1.22}, "doubts_on_the_cross_section": "In HSE06 the capture releases over three times its relaxation energy, where one vibration gives far too little, and other routes usually take over. An attractive centre often captures much faster through its hydrogen-like states.", "direct_multiphonon_cross_section_at_300_K_cm²": {"HSE06": 6e-21, "DD-r²SCAN": 7.8e-23, "HISS": "under 1e-24", "r²SCAN": 8.3e-20}, "in_HSE06": {"coupling_eV_per_u½Å": 0.0098, "coupling_taken_at": "Al_As(0)", "Sommerfeld_factor_at_300_K": 8.0, "coefficient_at_300_K_cm³_per_s": 7.2e-14, "cross_section_cm²": {"150 K": 8.9e-24, "450 K": 3.3e-19}, "its_activation_energy_near_300_K_eV": 0.27}}, "agreement_between_methods": {"the_level_lies": {"in the gap's upper half": "HSE06, DD-r²SCAN, HISS and r²SCAN"}, "the_lower_barrier_on_the_curves_is": {"the electron's": "HSE06, DD-r²SCAN, HISS and r²SCAN"}, "the_electron's_capture_is": {"inverted": "HSE06, DD-r²SCAN, HISS and r²SCAN"}, "the_hole's_capture_is": {"inverted": "HSE06, DD-r²SCAN, HISS and r²SCAN"}, "range_of_λ_among_the_hybrids_as_percent_of_its_mean": 7}, "atoms_in_HSE06": {"orbital_that_takes_the_carrier": "By Löwdin's projections at x = 0.5 and one k-point, which can make like atoms differ, it has 32% on Al1 (mostly p), 9% on Al5 (mostly p), 9% on Al4 (mostly p), 7% on Al2 (mostly p) and 6% on Al3 (mostly p), and 4% on the half of the atoms that is furthest from the defect.", "bonds_and_near_distances_that_change_most_Å_from_0_to_-1": ["Al5–Al1 2.656 → 2.549", "Al4–Al1 2.655 → 2.550", "As2–Al5 2.445 → 2.514", "As1–Al4 2.445 → 2.514", "Al3–Al1 2.518 → 2.464", "Al2–Al1 2.513 → 2.463"], "columns": "atom | place at x = 0, in Å from the defect's middle | move to x = 1, in Å | moments at x = 0 and 1, in μB", "nearest_atoms": ["Al1 | 0.00 0.00 0.00 | 0.00 0.00 0.03 | 0.57 0.28", "Al2 | 1.52 -1.52 1.31 | -0.06 0.06 0.06 | 0.09 0.01", "Al3 | -1.52 1.52 1.30 | 0.06 -0.06 0.07 | 0.09 0.01", "Al4 | -1.51 -1.50 -1.59 | 0.14 0.14 -0.04 | 0.26 0.16", "Al5 | 1.50 1.51 -1.59 | -0.14 -0.14 -0.04 | 0.26 0.16", "As1 | -2.86 -2.85 -0.06 | 0.07 0.07 -0.05 | 0.05 0.06", "As2 | 2.85 2.86 -0.06 | -0.07 -0.07 -0.05 | 0.05 0.06"]}, "curves_in_HSE06": {"columns": "x | Q in u½Å | the cell's energy in eV above its own minimum, of Al_As(0) | of Al_As(-1). Brackets mark a point that the curve leaves out, as one charge's electrons are changing their state there or before it, and a dash one that wasn't obtained.", "points": ["-3.04 | -8.66 | 2.592 | –", "-2.23 | -6.34 | 1.397 | –", "-1.46 | -4.15 | 0.600 | –", "-0.71 | -2.01 | 0.141 | (0.607)", "0.00 | 0.00 | 0.000 | 0.262", "0.25 | 0.71 | 0.017 | 0.148", "0.50 | 1.42 | 0.070 | 0.066", "0.75 | 2.14 | 0.157 | 0.017", "1.00 | 2.85 | 0.277 | 0.000", "1.73 | 4.92 | (0.526) | 0.143", "2.49 | 7.09 | – | 0.607", "3.24 | 9.24 | – | 1.415", "4.00 | 11.40 | – | 2.640"]}, "host_crystal": {"primitive_cell_Å": ["2.8394 -2.8394 0.0000", "-2.8394 0.0000 -2.8393", "2.8394 2.8394 0.0000"], "supercell_matrix": [[-3, -6, -3], [-3, 0, 3], [-3, 0, -3]], "nearest_image_Å": 17, "means_over_directions_in_r²SCAN": {"optical_permittivity": 8.26, "static_permittivity": 10.3, "mean_longitudinal_optical_phonon_meV": 49}, "masses_of_one_band_and_valley_in_HSE06": {"electron": {"density_of_states": 0.35, "harmonic_mean": 0.31}, "hole": {"density_of_states": 0.94, "harmonic_mean": 0.25}}}, "run_times": ["HSE06 relaxation and search for lower electronic states in our DFT code, 3 runs (216 atoms): 36 to 87 s each on one H100.", "HSE06 in our DFT code: both charges' relaxations, the points of both curves, and the searches for lower electronic states (216 atoms): 344 s on one H100.", "HSE06 relaxation of the perfect supercell, and band edges in the primitive cell, in our DFT code (216 atoms): 13 s on one H100.", "HSE06 electron–phonon couplings with the band edges in our DFT code (216 atoms): 129 s on one H100.", "DD-r²SCAN in our DFT code: both charges' relaxations, the points of both curves, and the searches for lower electronic states (216 atoms): 702 s on one H100.", "DD-r²SCAN relaxation of the perfect supercell, and band edges in the primitive cell, in our DFT code (216 atoms): 24 s on one H100.", "HISS in our DFT code: both charges' relaxations, the points of both curves, and the searches for lower electronic states (216 atoms): 465 s on one H100.", "HISS relaxation of the perfect supercell, and band edges in the primitive cell, in our DFT code (216 atoms): 28 s on one H100.", "r²SCAN in our DFT code: both charges' relaxations, the points of both curves, and the searches for lower electronic states (216 atoms): 10,747 s on 32 vCPUs (Intel Xeon Platinum 8488C).", "r²SCAN relaxation of the perfect supercell, and band edges in the primitive cell, in our DFT code (216 atoms): 75 s on 32 vCPUs (Intel Xeon)."]}